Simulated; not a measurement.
{"formula": "SrNiScSe3", "space_group": "Cmcm", "property": "orbital make-up of the electronic states", "method": {"name": "r²SCAN, with Löwdin's projections of the states", "program": "our DFT code", "known_error": "In our tests on 61 crystals, our DFT code and VASP agreed within 0.05 eV on a centre and 1 point on a share nine times in ten, but another choice of orbitals often changes a share by 10 to 60% of itself, and typically moves a centre by 0.1 eV, or by 0.3 for an early metal's d and 0.7 for a metal's p."}, "notes": ["Our DFT code projects the states on free atoms' orbitals, made orthogonal by Löwdin's method, and our own script averages over energy, so counts and shares are approximate.", "A shell's centre is the mean energy of the middle 80% of its filled states, over all its element's atoms, and its marks are the means around their 10% and 90% points. Its count includes its share of the bonds, so a formally empty shell has one too.", "Energies are from the Fermi level, and states are counted down to −12 eV, or −17 for Sc 3d and Se 4p. A shell may have gaps between its marks, so its centre is a mean and needn't be a level. Weight in a distant band can pull a mark far out, and the centre too.", "Densities of states are of both spins, and are converged to about 5%, except beside narrow peaks and in dips. Those at the Fermi level are averaged over about 0.1 eV, so beside a steep edge they take in its tail.", "The rest of the states lies in shells that aren't named, such as most elements' outer s, or in no orbital, as between the atoms. Most metals' empty p shells aren't projected on, so their neighbours' counts and shares take in part of that weight.", "The empty d shell of Sr is projected on for the shares, and not for the counts.", "The d shells of Sr and Sc are wide enough to take in part of the neighbours' states, so their weight in the filled states and at the Fermi level can be too high.", "These states are calculated without spin–orbit coupling, which would split Se 4p.", "The remaining notes are on the crystal's structure and ground state.", "Without a U, r²SCAN can turn an insulating sulfide or selenide with moments into a metal, as r²SCAN did GaV₄S₈ in our tests, though most such metals had no gap in HSE06 either.", "r²SCAN can give a metal moments that are too large, or that the real one lacks, and can choose the wrong order."], "caution": "The crystal's structure or ground state is in some doubt; see the notes after the results.", "structure": {"cell": {"a": 3.968, "b": 13.464, "c": 10.091}, "sites": [["Sr", "4c", 0, 0.2484, 0.25], ["Ni", "4c", 0, 0.5249, 0.25], ["Sc", "4a", 0, 0, 0], ["Se", "4c", 0, 0.9246, 0.25], ["Se", "8f", 0, 0.3672, 0.5612]], "relaxed_in": "r²SCAN", "starting_structure": "a calculated one from the Alexandria database"}, "values": {"filled_shells": {"Ni 3d": {"electrons_per_atom": 8.8, "centre_eV": -1.94, "lower_mark_eV": -4.0, "upper_mark_eV": -0.6}, "Sc 3d": {"electrons_per_atom": 1.7, "centre_eV": null, "lower_mark_eV": null, "upper_mark_eV": -0.9}, "Se 4p": {"electrons_per_atom": 5.0, "centre_eV": -3.63, "lower_mark_eV": -5.2, "upper_mark_eV": -1.5}}, "states_at_the_fermi_level_per_eV_per_atom": 0.25, "mean_states_per_eV_per_atom_in_ranges_from_the_fermi_level": {"−1.5 to 0 eV": 0.67, "−0.3 to 0 eV": 0.24, "0 to 0.3 eV": 0.35, "0 to 1.5 eV": 0.24}, "shares_at_the_fermi_level_percent": {"Ni 3d": 66, "Se 4p": 17, "Sc 3d": 11, "Sr 4d": 2, "the rest": 4}, "states_at_the_fermi_level_per_eV_per_atom_of_its_element": {"Sr 4d": 0.03, "Ni 3d": 0.98, "Sc 3d": 0.17, "Se 4p": 0.086}}, "ground_state": {"method": "r²SCAN", "program": "our DFT code", "energy_above_hull_meV_per_atom": 65, "magnetic_order": "antiferromagnetic"}, "notes_on_the_results": {"notes": ["Part of Sc 3d lies far down, among the s bands, which pull its lower mark down to −8.9 eV, and can pull its centre too, which comes out at −3.26 eV, so neither is given as a value.", "Within 1.5 eV of the Fermi level the density of states, per eV and atom and averaged over about 0.1 eV, is highest (1.31) at −1.40 eV. It stays above half of that from −2.03 to −0.98 eV, which reaches beyond those 1.5 eV. Within 1.5 eV of the Fermi level it is lowest (0.010) at +0.65 eV.", "The remaining notes are on the crystal's structure and ground state.", "In its magnetic order, a distortion strains the crystal by up to 1.3% and shifts atoms by up to 0.09 Å, which is averaged out in the structure that is given."]}, "run_times": {"this_property": ["Our DFT code, r²SCAN single point with density of states, 2 runs (24 atoms, 243 k-points, 1,156-point k-mesh for the density of states, spin-polarised): 4.4 to 5.5 min each on 16 vCPUs (AMD EPYC).", "Of these, the runs added for the analysis of the shells (methods run: r²SCAN) used 70 vCPU-minutes.", "Of these, the runs added for the analysis of the Fermi level (methods run: r²SCAN) used 88 vCPU-minutes.", "A calculation may also rest on runs that weren't added for it."]}}